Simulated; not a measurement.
{"formula": "CsKAgBr3", "space_group": "P2_1/m", "property": "relaxed structure and formation energy", "method": {"name": "r²SCAN+rVV10", "program": "dft"}, "notes": ["A learned potential took the relaxation's first steps, and DFT finished it. No distortion of lower symmetry was looked for, except any that an order of spins or orbitals brings, so the crystal may be unstable against one.", "The hull is built from a list of measured and predicted phases of these elements, in the same method. Most of those were relaxed by a learned potential and then loosely by DFT, which in a few left the potential's cell as it was.", "In our tests the cohesive energies of 22 transition metals missed by 0.4 eV per atom on average, and a compound carries its elements' errors in proportion.", "A label such as Br1 counts that element's sites, in the structure's order.", "The formation energy is relative to bcc Cs, bcc K, fcc Ag and solid Br₂.", "Our list of phases has no other structure of this formula, so none was compared.", "r²SCAN+rVV10 puts Cu's and Ag's filled d levels too high, so such a compound's gap is typically 1 to 2 eV too narrow, and can close."], "structure": {"cell": {"a": 9.838, "b": 4.574, "c": 10.168, "beta": 105.54}, "sites": [["Cs", "2e", 0.2034, 0.25, 0.2364], ["K", "2e", 0.6647, 0.25, 0.1398], ["Ag", "2e", 0.0817, 0.25, 0.5935], ["Br", "2e", 0.0967, 0.25, 0.8588], ["Br", "2e", 0.5439, 0.25, 0.8144], ["Br", "2e", 0.7945, 0.25, 0.4732]], "relaxed_in": "r²SCAN+rVV10", "before_relaxation": {"source": "a calculated one from the Alexandria database", "space_group": "P2_1/m", "cell": {"a": 10.154, "b": 4.684, "c": 10.64, "beta": 103.42}, "sites": [["Cs", "2e", 0.1919, 0.25, 0.2194], ["K", "2e", 0.6531, 0.25, 0.149], ["Ag", "2e", 0.0842, 0.25, 0.5959], ["Br", "2e", 0.1042, 0.25, 0.8501], ["Br", "2e", 0.5641, 0.25, 0.8328], ["Br", "2e", 0.8074, 0.25, 0.4813]]}}, "values": {"formation_energy_eV_per_atom": -1.457, "energy_above_hull_meV_per_atom": 39, "cohesive_energy_eV_per_atom": 3.01, "band_gap_eV": 3.03, "gap_is_direct": true, "least_direct_gap_eV": 3.03, "density_g_per_cm3": 3.91, "volume_Å3_per_atom": 36.73, "magnetic_order": "none", "dimensions_of_bonding": 3, "is_polar": false, "nearest_neighbours_Å": {"Ag–Br": 2.66, "K–Br": 3.19, "Cs–Br": 3.52}, "neighbours": {"Cs": "7 Br at 3.52 to 3.73 Å", "K": "6 Br at 3.19 to 3.29 Å [KBr₆ octahedron, angles 85 to 94°]", "Ag": "4 Br (1 at 2.66 and 3 at 2.76 Å) and 2 Ag at 3.13 Å [AgBr₄ tetrahedron, angles 103 to 112°]", "Br1": "1 Ag at 2.66 Å, 2 K at 3.27 Å and 3 Cs (2 at 3.65 and 1 at 3.70 Å)", "Br2": "3 K (2 at 3.19 and 1 at 3.20 Å) and 2 Cs at 3.52 Å", "Br3": "3 Ag at 2.76 Å, 1 K at 3.29 Å and 2 Cs at 3.73 Å"}, "shortest_distances_of_other_pairs_Å": {"K–Ag": 3.9}, "lowest_mixture_of_other_formulas": [{"formula": "CsAgBr2", "space_group": "Cmcm", "share_of_atoms": 0.667, "formation_energy_eV_per_atom": -1.254, "structure_is_from": "the Materials Project"}, {"formula": "KBr", "space_group": "Fm-3m", "share_of_atoms": 0.333, "formation_energy_eV_per_atom": -1.979, "structure_is_from": "the Materials Project"}], "energy_above_that_mixture_meV_per_atom": 39}, "notes_on_the_results": {"notes": ["Through its 4 Br, Ag shares edges with 2 Ag, and corners with 2 Ag (Ag–Br–Ag 112°). That count leaves out Cs and K.", "No moments survive from a start with parallel spins.", "The band gap is direct, at Γ. The valence bands are as high at the zone-boundary point k = (0.5, 0, −0.5), to within 0.01 eV. Here k is in the reciprocal axes of the conventional cell."], "on_the_method": {"known_error": "On compounds with a large volume per atom in our tests, it missed measured formation enthalpies by 0.06 eV per atom and volumes by 1.7% on average. Its competing phases and elements may have used any of our builds. Put on one zero, their energies agreed within 0.13 meV per atom in nine of ten, but about one magnetic run in fifty ended in another state."}}, "run_times": {"relaxation_and_ground_state": ["The learned potential PET-MAD, first guess at the structure, which DFT may not use (12 atoms): 11 s on 4 vCPUs (Intel Xeon).", "r²SCAN+rVV10 single point (12 atoms, 24 k-points, spin-polarised): 18 s on 4 vCPUs (Intel Xeon).", "r²SCAN+rVV10 relaxation, 2 runs (12 atoms): 12 s (80 k-points, 2 steps) and 16 s (24 k-points, 8 steps) on 16 vCPUs (Intel Xeon).", "r²SCAN+rVV10 single point with band energies (12 atoms, 30 k-points, bands at 64 k-points): 6 s on 16 vCPUs (AMD EPYC).", "r²SCAN+rVV10 single point with band energies (12 atoms, 30 k-points, bands at 10 k-points): 17 s on 4 vCPUs (Intel Xeon).", "Together these used 12 vCPU-minutes."]}}